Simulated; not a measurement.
{"material": "amorphous SiO₂/largely crystalline HfO₂ with an oxide layer of 50% Al and 50% P", "family": "dipole layers between amorphous silica and largely crystalline hafnia", "design": {"dopant": "P", "codopant": "Al", "share": 50}, "added_cations_1e14_per_cm2": {"Al": 3.63, "P": 3.63}, "method": "Learned potentials made this structure. NEP89 quenched the two films, and PET-MAD relaxed them, and then, with every mass set to 25 u, melted the middle of the stack at 5000 K, held it at 3200 K for 4.5 ps, cooled it to 1400 K in 9 ps and then to 100 K, and relaxed it. r²SCAN at 500 eV (PAW, Γ point, dipole correction) then relaxed it for up to 12 steps, towards 0.12 eV/Å. Atoms tagged 0 stayed where the potentials put them, and those tagged 2 moved as one body. The undoped stacks' and crystalline oxides' values were calculated beforehand in the DFT code, with the same PAW files. A threshold shift is the vacuum step of a blank, which is the same stack with a layer of HfO₂, less this stack's. In trials with P alone, no chain of bonds joined the silica to the hafnia in 3 of 16 cells. The shift of such a cell is that of two separate faces with the oxide between them, and not of a bonded gate stack.", "check_against_measurements": "This method missed its check: for six elements, differences between mean shifts were 0.32 V off, where 0.25 was allowed and predicting no change gives 0.44. That supports a large change's direction, and not its size. The other quantities are unchecked. Measured with Al alone, in other stacks: +40 mV for each 10¹⁴/cm² (Suarez-Segovia et al., IEEE Electron Device Letters), and +0.12 V for 0.56 nm of its oxide (Zheng et al., IEEE Transactions on Electron Devices, 2022). No measured shift was compared for P.", "limits": "There is no silicon channel, gate metal or fixed charge, and the layer was put at the interface by hand. The potentials have no explicit long-range electrostatics. PET-MAD's energies favour large dipoles more than r²SCAN's do, so it probably exaggerates differences between layers. The slab's free faces can set its gap. The melt's height is fixed by an assumed volume for each oxide, which the added thickness mostly repeats.", "note": "This is one small glass. Its step scatters from glass to glass by 0.6 to 1.2 V, depending on the layer, so only the mean of many is a prediction. A state's shares are as the DFT code divides it among the atoms, and another division would give other shares.", "zero_of_the_shifts": "The blank only adds HfO₂ to HfO₂, which should shift nothing, yet its vacuum step lies 0.26 ± 0.05 V from that of the stack with no layer, for an unknown cause. So the zero of these shifts is unsure by about that much, and those from the blank were mostly more negative than the measured ones. This layer's mean shift is negative from the blank and positive from the stack with no layer, so the calculation doesn't show which way it moves a threshold.", "threshold_shift_of_all_cells_V": {"mean": -0.025, "standard_error": 0.11, "cells": 124, "mean_from_the_stack_with_no_layer": 0.246}, "r2SCAN": {"vacuum_step_hafnia_less_silica_eV": -0.205, "slab_gap_eV": 3.65, "highest_filled_state_shares": {"Si": 0.0, "O": 0.95, "Hf": 0.04, "Al": 0.01, "P": 0.0}, "lowest_empty_state_shares": {"Si": 0.25, "O": 0.7, "Hf": 0.02, "Al": 0.01, "P": 0.02}, "threshold_shift_V": -2.1, "largest_force_left_eV_per_angstrom": 0.074, "dopants": {"Al": {"effective_coordination_number": 3.96, "oxygen_bond_angstrom": 1.75, "share_of_its_oxygens_on_Si": 0.27, "share_of_its_oxygens_on_Hf": 0.6}, "P": {"effective_coordination_number": 3.93, "oxygen_bond_angstrom": 1.537, "share_of_its_oxygens_on_Si": 0.44, "share_of_its_oxygens_on_Hf": 0.38}}, "Si_O_Si_bridges": 41, "oxygens_on_one_Si": 14, "O_O_bonds": 0}, "structure_from_the_learned_potentials": {"cell_angstrom": [10.5, 10.5, 29.0], "elements": "Si O Si Si Si O O Si O O Si O O O O O Si O Si O O O O Si O Si Si O O O O Si O O O Si Si Si O O O Si Si Si Si O Si O O O O O O Si O O Si O O O O O O O O O Si O O Si O O Hf Hf O O O O Hf O Hf O O O O O O O Hf O O O O Hf Hf O O O Hf Hf O O Hf Hf O O O Hf O O O O O O O Hf Hf O Hf O O O O O O O O Hf O Hf O Hf Hf O O Hf O Hf O Hf O Hf Hf O O Al O O O O O P O Al O O Al O O O O O O P P Al O P", "tags": "000101000001100001110101011000110100001110110110101011000011010011101011212221211122111211212222122122212211221122212211112211121211211221221111111111111111111111111111", "positions_angstrom": [[4.517, 4.554, 6.078], [3.075, 4.313, 6.771], [4.161, 9.939, 6.095], [7.751, 6.189, 11.469], [8.043, 7.101, 6.16], [4.183, 0.708, 10.147], [4.951, 3.144, 5.421], [3.866, 0.668, 8.576], [1.1, 3.578, 8.438], [8.564, 9.489, 8.526], [5.426, 1.963, 6.438], [5.502, 0.059, 12.254], [5.642, 0.338, 14.833], [9.339, 2.092, 8.166], [1.422, 2.11, 6.33], [8.844, 5.83, 5.564], [1.598, 0.598, 6.911], [9.249, 7.969, 13.328], [4.699, 1.269, 11.568], [0.128, 7.95, 9.433], [9.036, 8.365, 6.222], [3.657, 1.918, 12.591], [6.899, 2.22, 7.004], [10.427, 4.716, 11.464], [2.257, 0.732, 8.389], [4.198, 6.347, 10.551], [9.131, 8.566, 9.806], [7.51, 6.721, 7.658], [4.508, 1.939, 7.792], [8.569, 0.456, 6.269], [4.547, 6.798, 12.069], [1.221, 7.268, 10.471], [5.689, 4.797, 7.184], [0.581, 5.685, 15.27], [2.621, 10.382, 5.875], [6.006, 6.187, 7.957], [9.541, 4.578, 6.279], [8.461, 1.982, 6.785], [2.428, 6.409, 13.488], [5.445, 6.443, 9.496], [0.806, 5.724, 10.572], [9.264, 9.726, 7.059], [1.517, 5.144, 14.102], [4.412, 7.154, 16.518], [1.624, 3.633, 6.885], [9.382, 9.477, 11.157], [10.222, 8.952, 12.467], [5.227, 0.574, 5.623], [2.828, 7.115, 10.091], [0.638, 4.596, 6.02], [0.731, 4.437, 12.823], [5.017, 7.252, 7.236], [3.31, 3.565, 17.674], [3.915, 7.08, 13.581], [9.304, 4.631, 7.913], [4.519, 5.859, 5.087], [5.155, 7.275, 5.609], [0.322, 10.137, 7.104], [5.143, 4.142, 13.039], [4.311, 8.666, 13.712], [6.736, 7.377, 5.226], [9.068, 5.434, 11.92], [4.384, 8.617, 5.188], [4.37, 9.854, 7.734], [8.123, 7.323, 10.338], [9.946, 3.539, 10.422], [5.546, 9.759, 13.69], [8.979, 3.137, 5.763], [4.409, 6.41, 15.034], [10.008, 3.449, 8.798], [2.532, 3.939, 14.563], [6.708, 4.898, 11.156], [3.808, 2.987, 22.393], [2.217, 0.753, 19.982], [9.051, 1.576, 21.908], [3.81, 1.615, 23.868], [2.061, 4.105, 22.091], [5.772, 1.948, 17.659], [0.309, 2.99, 22.389], [7.391, 2.743, 20.211], [5.458, 2.002, 19.689], [5.172, 6.11, 17.548], [5.556, 1.576, 21.907], [3.806, 6.874, 23.838], [0.428, 9.519, 16.085], [1.684, 5.311, 17.921], [0.36, 8.062, 20.224], [2.063, 9.362, 22.079], [5.312, 6.182, 19.81], [9.292, 5.43, 17.939], [7.308, 4.435, 23.912], [0.354, 2.832, 20.304], [3.805, 4.432, 23.913], [0.312, 8.245, 22.359], [5.556, 5.583, 23.477], [9.057, 4.102, 22.097], [0.25, 0.124, 20.067], [3.814, 9.671, 23.897], [9.061, 0.32, 23.485], [1.976, 3.934, 19.363], [5.556, 4.103, 22.101], [0.31, 4.435, 23.906], [7.311, 8.241, 22.364], [2.311, 2.259, 16.501], [0.308, 6.875, 23.831], [5.554, 6.83, 21.885], [3.612, 2.724, 20.288], [9.461, 6.611, 19.657], [5.566, 9.359, 22.082], [2.061, 6.834, 21.881], [9.622, 1.011, 15.233], [6.947, 8.196, 20.295], [7.306, 1.617, 23.869], [0.313, 9.672, 23.897], [0.31, 1.616, 23.858], [9.285, 1.508, 19.762], [3.812, 8.242, 22.361], [7.306, 6.875, 23.84], [5.128, 4.054, 17.015], [4.046, 7.868, 19.872], [4.466, 2.651, 15.467], [0.33, 7.36, 17.911], [9.052, 6.831, 21.882], [7.315, 9.672, 23.903], [0.589, 5.514, 20.06], [5.606, 4.117, 19.024], [4.235, 0.315, 19.651], [2.06, 5.583, 23.47], [9.617, 0.521, 17.869], [7.306, 2.989, 22.394], [2.128, 9.472, 18.814], [7.73, 4.226, 18.469], [9.058, 5.583, 23.472], [3.076, 7.524, 17.418], [7.457, 5.8, 19.76], [5.563, 0.321, 23.486], [2.064, 1.578, 21.906], [0.138, 9.367, 18.295], [9.061, 9.36, 22.08], [2.064, 0.321, 23.483], [8.956, 2.736, 18.145], [2.056, 6.965, 19.299], [4.091, 9.365, 18.101], [7.037, 4.174, 16.653], [3.402, 5.415, 19.888], [9.706, 1.922, 16.78], [6.217, 9.438, 18.304], [5.682, 2.612, 11.118], [0.234, 10.054, 13.527], [0.52, 3.004, 16.471], [0.991, 8.129, 11.847], [0.361, 0.109, 15.015], [1.646, 0.929, 14.999], [3.891, 3.102, 13.844], [7.04, 9.062, 13.678], [1.776, 1.846, 18.445], [0.277, 5.792, 16.984], [7.647, 0.133, 19.891], [3.616, 0.486, 16.911], [7.118, 6.82, 12.812], [4.997, 8.615, 16.396], [7.799, 7.168, 15.258], [4.227, 4.655, 10.744], [5.447, 4.076, 11.549], [7.804, 7.733, 13.921], [5.098, 1.12, 16.23], [8.657, 8.605, 18.693], [7.354, 9.259, 19.269]]}, "structure_after_r2SCAN": {"cell_angstrom": [10.5, 10.5, 29.0], "elements": "Si O Si Si Si O O Si O O Si O O O O O Si O Si O O O O Si O Si Si O O O O Si O O O Si Si Si O O O Si Si Si Si O Si O O O O O O Si O O Si O O O O O O O O O Si O O Si O O Hf Hf O O O O Hf O Hf O O O O O O O Hf O O O O Hf Hf O O O Hf Hf O O Hf Hf O O O Hf O O O O O O O Hf Hf O Hf O O O O O O O O Hf O Hf O Hf Hf O O Hf O Hf O Hf O Hf Hf O O Al O O O O O P O Al O O Al O O O O O O P P Al O P", "tags": "000101000001100001110101011000110100001110110110101011000011010011101011212221211122111211212222122122212211221122212211112211121211211221221111111111111111111111111111", "positions_angstrom": [[4.517, 4.554, 6.078], [3.075, 4.313, 6.771], [4.161, 9.939, 6.095], [7.876, 6.185, 11.422], [8.043, 7.101, 6.16], [4.216, 0.699, 10.115], [4.951, 3.144, 5.421], [3.866, 0.668, 8.576], [1.1, 3.578, 8.438], [8.564, 9.489, 8.526], [5.426, 1.963, 6.438], [5.719, 0.131, 12.065], [5.914, 0.482, 14.582], [9.339, 2.092, 8.166], [1.422, 2.11, 6.33], [8.844, 5.83, 5.564], [1.598, 0.598, 6.911], [9.375, 8.002, 13.243], [4.862, 1.324, 11.443], [0.17, 7.964, 9.278], [9.036, 8.365, 6.222], [3.832, 2.012, 12.436], [6.899, 2.22, 7.004], [10.508, 4.717, 11.365], [2.257, 0.732, 8.389], [4.244, 6.366, 10.458], [9.194, 8.564, 9.754], [7.51, 6.721, 7.658], [4.508, 1.939, 7.792], [8.569, 0.456, 6.269], [4.682, 6.873, 11.911], [1.243, 7.23, 10.3], [5.689, 4.797, 7.184], [0.712, 5.834, 14.979], [2.621, 10.382, 5.875], [6.006, 6.187, 7.957], [9.541, 4.578, 6.279], [8.461, 1.982, 6.785], [2.569, 6.551, 13.271], [5.512, 6.5, 9.462], [0.77, 5.701, 10.343], [9.264, 9.726, 7.059], [1.698, 5.266, 13.882], [4.64, 7.339, 16.236], [1.624, 3.633, 6.885], [9.475, 9.494, 11.066], [10.341, 8.949, 12.342], [5.227, 0.574, 5.623], [2.856, 7.052, 9.956], [0.638, 4.596, 6.02], [0.949, 4.486, 12.627], [5.017, 7.252, 7.236], [3.527, 3.787, 17.302], [4.046, 7.222, 13.39], [9.304, 4.631, 7.913], [4.519, 5.859, 5.087], [5.155, 7.275, 5.609], [0.322, 10.137, 7.104], [5.373, 4.208, 12.845], [4.43, 8.811, 13.474], [6.736, 7.377, 5.226], [9.185, 5.435, 11.901], [4.384, 8.617, 5.188], [4.37, 9.854, 7.734], [8.229, 7.315, 10.295], [9.955, 3.504, 10.41], [5.724, 9.843, 13.514], [8.979, 3.137, 5.763], [4.596, 6.529, 14.788], [10.008, 3.449, 8.798], [2.77, 4.121, 14.33], [6.862, 4.926, 10.945], [4.081, 3.277, 21.987], [2.484, 0.951, 19.641], [9.324, 1.866, 21.502], [4.083, 1.905, 23.461], [2.334, 4.395, 21.685], [6.044, 2.171, 17.319], [0.582, 3.28, 21.982], [7.68, 3.01, 19.814], [5.735, 2.222, 19.33], [5.418, 6.329, 17.261], [5.83, 1.866, 21.501], [4.079, 7.164, 23.432], [0.735, 9.706, 15.785], [1.93, 5.542, 17.579], [0.596, 8.326, 19.845], [2.336, 9.651, 21.673], [5.571, 6.379, 19.47], [9.539, 5.651, 17.612], [7.582, 4.725, 23.505], [0.598, 3.113, 19.892], [4.078, 4.722, 23.507], [0.585, 8.535, 21.953], [5.83, 5.873, 23.071], [9.33, 4.392, 21.69], [0.506, 0.381, 19.706], [4.088, 9.961, 23.491], [9.334, 0.61, 23.079], [2.246, 4.18, 19.012], [5.83, 4.393, 21.695], [0.584, 4.725, 23.5], [7.584, 8.531, 21.957], [2.57, 2.413, 16.196], [0.581, 7.165, 23.425], [5.827, 7.12, 21.479], [3.89, 2.959, 19.891], [9.698, 6.857, 19.305], [5.839, 9.649, 21.676], [2.334, 7.124, 21.475], [9.891, 1.152, 14.857], [7.229, 8.48, 19.89], [7.579, 1.907, 23.462], [0.586, 9.962, 23.491], [0.584, 1.906, 23.452], [9.555, 1.782, 19.361], [4.086, 8.532, 21.955], [7.579, 7.165, 23.434], [5.358, 4.278, 16.671], [4.326, 8.106, 19.523], [4.704, 2.797, 15.186], [0.575, 7.592, 17.571], [9.326, 7.121, 21.476], [7.588, 9.962, 23.496], [0.838, 5.782, 19.716], [5.857, 4.326, 18.656], [4.51, 0.531, 19.296], [2.333, 5.873, 23.064], [9.907, 0.759, 17.501], [7.579, 3.278, 21.988], [2.399, 9.663, 18.499], [7.972, 4.459, 18.079], [9.331, 5.872, 23.066], [3.309, 7.73, 17.103], [7.687, 6.032, 19.395], [5.837, 0.61, 23.08], [2.338, 1.868, 21.5], [0.402, 9.601, 17.958], [9.334, 9.65, 21.674], [2.337, 0.611, 23.077], [9.163, 2.952, 17.702], [2.3, 7.211, 18.985], [4.36, 9.557, 17.785], [7.249, 4.421, 16.269], [3.653, 5.651, 19.546], [9.944, 2.113, 16.381], [6.487, 9.709, 17.878], [5.822, 2.65, 10.901], [0.485, 10.091, 13.261], [0.783, 3.147, 16.079], [1.031, 8.047, 11.687], [0.645, 0.265, 14.695], [1.92, 1.087, 14.622], [4.082, 3.236, 13.623], [7.17, 9.071, 13.467], [2.036, 2.028, 18.103], [0.509, 6.028, 16.689], [7.898, 0.413, 19.469], [3.876, 0.662, 16.595], [7.248, 6.772, 12.783], [5.231, 8.786, 16.042], [7.913, 7.299, 15.2], [4.336, 4.676, 10.616], [5.606, 4.111, 11.355], [7.927, 7.769, 13.832], [5.365, 1.303, 15.95], [8.916, 8.874, 18.278], [7.621, 9.533, 18.851]]}, "run_times": ["melt and quench of 2 cells with the learned potential PET-MAD, 64 runs (168 atoms): 2,604 to 7,128 s each on 4 vCPUs (AMD EPYC, Intel Xeon).", "r²SCAN relaxation, 127 runs (168 atoms): 114 to 1,436 s each on 16 vCPUs (AMD EPYC, Intel Xeon).", "HSE06 single point, 4 runs (168 atoms): 409 to 771 s each on 16 vCPUs (AMD EPYC, Intel Xeon)."]}